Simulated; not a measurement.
{"formula": "BiSbO4", "space_group": "C2/c", "property": "relaxed structure and ground state", "method": {"name": "PBE", "program": "dft", "in_general": "The crystal is relaxed with density functional theory in a plane-wave PAW code, using PBE, a GGA functional, with spin. DFT starts from a learned potential's guess (PET-MAD or PET-OMat) where that lies near the starting structure, and from the starting structure too where the guess goes far. A few collinear magnetic orders are tried wherever a moment survives, and the relaxation keeps the starting symmetry unless such an order lowers it. All this is at 0 K, for perfectly ordered crystals, without zero-point energy, spin–orbit coupling, a Hubbard U or long-range dispersion forces.", "caveats": ["Spin–orbit coupling, which is left out, may narrow this gap. In our tests on 266 insulators with bismuth, pooled over methods from PBE and r²SCAN to hybrids and G₀W₀, it took 0.45 eV off the gap in the median, and up to 1.7."]}, "values": {"volume_Å3_per_atom": 13.86, "density_g_per_cm3": 7.88, "formation_energy_eV_per_atom": -1.322, "band_gap_eV": 2.38, "least_direct_gap_eV": 2.41, "magnetic_order": "none"}, "structure": {"cell": {"a": 12.167, "b": 4.974, "c": 5.653, "beta": 103.47}, "sites": [["Bi", "4e", 0, 0.2353, 0.25], ["Sb", "4c", 0.25, 0.25, 0], ["O", "8f", 0.0965, 0.0903, 0.9608], ["O", "8f", 0.1859, 0.4806, 0.7021]], "relaxed_in": "PBE", "starting_structure": "a measured one from the Crystallography Open Database", "before_relaxation": {"space_group": "C2/c", "cell": {"a": 12.029, "b": 4.878, "c": 5.452, "beta": 105.29}, "sites": [["Bi", "4e", 0, 0.2375, 0.25], ["Sb", "4c", 0.25, 0.25, 0], ["O", "8f", 0.095, 0.091, 0.966], ["O", "8f", 0.188, 0.458, 0.678]]}}, "measured": ["Measured at 293 K: a = 12.029 Å, b = 4.878 Å, c = 5.452 Å and β = 105.29° (Acta Chemica Scandinavica, 1995; COD 1558107). The relaxed volume is 7.8% larger. In the measured cell, the relaxed fractional coordinates put every atom within 0.18 Å of its measured place."], "notes_on_the_results": {"notes": ["Relaxed BiSbO₄: space group C2/c, 12 atoms in the primitive cell, 13.86 Å³ per atom, 7.88 g/cm³", "Neighbours: Bi has 6 O (2 at 2.18, 2 at 2.34 and 2 at 2.73 Å) [2 more O at 3.23 Å]. Sb has 6 O (2 at 1.99, 2 at 2.03 and 2 at 2.04 Å) [SbO₆ octahedron, angles 82 to 98°]. O1 has 1 Sb at 1.99 Å and 2 Bi at 2.18 and 2.34 Å. O2 has 2 Sb at 2.03 and 2.04 Å (136° apart) and 1 Bi at 2.73 Å. The shortest Bi–Sb distance is 3.64 Å, Bi–Bi 3.67 Å and Sb–Sb 3.76 Å.", "Formation energy: −1.322 eV per atom, from rhombohedral Bi (space group R-3m), rhombohedral Sb (space group R-3m) and O₂ molecules.", "Magnetism: no moments survive from a start with parallel spins.", "Band gap (PBE): 2.38 eV, indirect, from Γ to a point near k = (0.72, 0, 0.01). The least direct gap is 2.41 eV, at a point near k = (0.65, 0, 0.02). Spin–orbit coupling, which is left out, may narrow this gap. In our tests on 266 insulators with bismuth, pooled over methods from PBE and r²SCAN to hybrids and G₀W₀, it took 0.45 eV off the gap in the median, and up to 1.7. Here k is in the reciprocal axes of the conventional cell."]}, "run_times": {"this_calculation": ["PBE single point, 2 runs (12 atoms): 12 s (60 k-points, spin-polarised) and 15 s (240 k-points) on 4 vCPUs (Intel Xeon).", "PBE relaxation (12 atoms, 60 k-points, 8 steps): 13 s on 4 vCPUs (Intel Xeon).", "PBE single point with band energies, 3 runs (12 atoms, 60 k-points): from 7 s (bands at 10 k-points) to 27 s (bands at 134 k-points) on 4 vCPUs (Intel Xeon), summing to 45 s.", "Together these used 5.7 vCPU-minutes."]}}